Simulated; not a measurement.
{"series": "On fluorinated β-Ga₂O₃(010), with 11.6 F per nm², one Ga atom takes one Me₂amd after another", "what_changes": "their number", "about": "These values are gathered from the members' own records, and the series may have further members that aren't given here. A pair of members is compared in the methods that have both. The methods disagree on it if two put it in opposite orders, each by more than any stated margin, and it's otherwise too close to tell if one is within that margin. Signs are counted likewise. A percentage is null where the mean size is within the margin. Agreement between methods doesn't show that they're right.", "quantities": [{"quantity": "the energy to take up the last ligand from its acid, in eV", "methods_and_checks": ["A model of a step in thermal atomic layer etching. Materials and reagents are varied systematically, so this pair needn't be a known or workable etch. Each value is the energy of its equation's right side less the left, so a large positive one is a very unfavourable step. What isn't in square brackets is a gas. Each gas is the one written molecule, though some would condense or form dimers, as those of Al and Ga do strongly. Plane-wave PAW DFT, with no zero-point terms. Learned potentials proposed the structures, r²SCAN+rVV10 converged them, and any other method is a single point on those. RPBE has no dispersion term, so can put a state that dispersion binds, as it does a large adsorbed molecule, far too high. This sort missed our check against the temperatures at which chlorosilanes and TiCl₄ begin to etch fluoride powders, which tests only an order. Over 17 cases, the energy of an atom's whole removal from one flat face in r²SCAN+rVV10 put 28 of 38 like pairs (74%) in the measured order, where the mark was 75% and chance gives 50%. Those cases rest on seven slabs, and no other ligand or sort of surface was tested. With two or more ligands on the atom, one search alone can miss a far lower form. "], "members": [{"member": "1", "note": "[surface] + H(Me₂amd) → [Ga with 1 Me₂amd] + HF. Me₂amd is N,N'-dimethylacetamidinate. The whole face can rebuild to a lower form.", "r²SCAN+rVV10": -1.38, "HSE06-D3(BJ)": -1.44, "rev-vdW-DF2": -1.26, "RPBE": -0.37, "ωB97M-V": -1.43}, {"member": "2", "note": "[Ga with 1 Me₂amd] + H(Me₂amd) → [Ga with 2 Me₂amd] + HF. Me₂amd is N,N'-dimethylacetamidinate. By a learned potential, the surface with 2 Me₂amd on its Ga atom and 2 F fewer is metastable by about 0.4 eV. The whole face can rebuild to a lower form.", "r²SCAN+rVV10": 0.0, "HSE06-D3(BJ)": -0.07, "rev-vdW-DF2": -0.02, "RPBE": 1.22, "ωB97M-V": -0.14}, {"member": "3", "note": "[Ga with 2 Me₂amd] + H(Me₂amd) → [Ga with 3 Me₂amd] + HF. On the surface GaC₁₂H₂₇N₆ is held as a cation, with a Bader charge of +0.5. With 3 Me₂amd, the Ga atom has moved 3.4 Å from its site, and is already partly removed. Me₂amd is N,N'-dimethylacetamidinate. By a learned potential, the surface with 3 Me₂amd on its Ga atom and 3 F fewer is metastable by about 1.1 eV. The whole face can rebuild to a lower form. Its own record lists a doubt.", "r²SCAN+rVV10": 0.96, "HSE06-D3(BJ)": 0.52, "rev-vdW-DF2": 0.54, "RPBE": 0.44, "ωB97M-V": 0.88}], "agreement": {"margin": 0.03, "all methods but RPBE": {"on_each_member's_sign": {"agree": 2, "disagree": 0, "too_close_to_tell": 1}, "on_each_pair's_order": {"agree": 3, "disagree": 0}}, "all methods": {"on_each_member's_sign": {"agree": 2, "disagree": 1}, "on_each_pair's_order": {"agree": 2, "disagree": 1}}, "HSE06-D3(BJ) against r²SCAN+rVV10": {"on_each_member's_sign": {"agree": 2, "disagree": 0, "too_close_to_tell": 1}, "on_each_pair's_order": {"agree": 3, "disagree": 0}, "mean_difference": -0.19, "mean_absolute_difference_as_percent_of_the_mean_size": 24.4, "mean_absolute_difference_in_changes_between_members_as_percent_of_their_mean_size": 16.2}, "rev-vdW-DF2 against r²SCAN+rVV10": {"on_each_member's_sign": {"agree": 2, "disagree": 0, "too_close_to_tell": 1}, "on_each_pair's_order": {"agree": 3, "disagree": 0}, "mean_difference": -0.107, "mean_absolute_difference_as_percent_of_the_mean_size": 23.9, "mean_absolute_difference_in_changes_between_members_as_percent_of_their_mean_size": 23.1}, "ωB97M-V against r²SCAN+rVV10": {"on_each_member's_sign": {"agree": 2, "disagree": 0, "too_close_to_tell": 1}, "on_each_pair's_order": {"agree": 3, "disagree": 0}, "mean_difference": -0.09, "mean_absolute_difference_as_percent_of_the_mean_size": 11.5, "mean_absolute_difference_in_changes_between_members_as_percent_of_their_mean_size": 3.8}, "RPBE against r²SCAN+rVV10": {"on_each_member's_sign": {"agree": 2, "disagree": 0, "too_close_to_tell": 1}, "on_each_pair's_order": {"agree": 2, "disagree": 1}, "mean_difference": 0.57, "mean_absolute_difference_as_percent_of_the_mean_size": 117.5, "mean_absolute_difference_in_changes_between_members_as_percent_of_their_mean_size": 74.4}}}, {"quantity": "the energy for the atom to leave with its ligands, in eV", "methods_and_checks": ["A model of a step in thermal atomic layer etching. Materials and reagents are varied systematically, so this pair needn't be a known or workable etch. Each value is the energy of its equation's right side less the left, so a large positive one is a very unfavourable step. What isn't in square brackets is a gas. Each gas is the one written molecule, though some would condense or form dimers, as those of Al and Ga do strongly. Plane-wave PAW DFT, with no zero-point terms. Learned potentials proposed the structures, r²SCAN+rVV10 converged them, and any other method is a single point on those. RPBE has no dispersion term, so can put a state that dispersion binds, as it does a large adsorbed molecule, far too high. This sort missed our check against the temperatures at which chlorosilanes and TiCl₄ begin to etch fluoride powders, which tests only an order. Over 17 cases, the energy of an atom's whole removal from one flat face in r²SCAN+rVV10 put 28 of 38 like pairs (74%) in the measured order, where the mark was 75% and chance gives 50%. Those cases rest on seven slabs, and no other ligand or sort of surface was tested. With two or more ligands on the atom, one search alone can miss a far lower form. "], "members": [{"member": "1", "note": "[Ga with 1 Me₂amd] → [vacancy] + GaF₂(Me₂amd). In r²SCAN+rVV10 the vacancy can heal by 1.2 eV. The whole face can rebuild to a lower form.", "r²SCAN+rVV10": 5.61, "HSE06-D3(BJ)": 5.02, "rev-vdW-DF2": 4.57, "RPBE": 2.07, "ωB97M-V": 5.62}, {"member": "2", "note": "[Ga with 2 Me₂amd] → [vacancy] + GaF(Me₂amd)₂. By a learned potential, the surface with 2 Me₂amd on its Ga atom and 2 F fewer is metastable by about 0.4 eV. In r²SCAN+rVV10 the vacancy can heal by 1.2 eV. The whole face can rebuild to a lower form.", "r²SCAN+rVV10": 5.88, "HSE06-D3(BJ)": 5.32, "rev-vdW-DF2": 4.86, "RPBE": 1.33, "ωB97M-V": 6.03}, {"member": "3", "note": "[Ga with 3 Me₂amd] → [vacancy] + Ga(Me₂amd)₃. On the surface GaC₁₂H₂₇N₆ is held as a cation, with a Bader charge of +0.5. With 3 Me₂amd, the Ga atom has moved 3.4 Å from its site, and is already partly removed. By a learned potential, the surface with 3 Me₂amd on its Ga atom and 3 F fewer is metastable by about 1.1 eV. In r²SCAN+rVV10 the vacancy can heal by 1.2 eV. The whole face can rebuild to a lower form. Its own record lists a doubt.", "r²SCAN+rVV10": 5.47, "HSE06-D3(BJ)": 5.3, "rev-vdW-DF2": 4.82, "RPBE": 1.74, "ωB97M-V": 5.71}], "agreement": {"margin": 0.03, "all methods but RPBE": {"on_each_member's_sign": {"agree": 3, "disagree": 0}, "on_each_pair's_order": {"agree": 1, "disagree": 1, "too_close_to_tell": 1}}, "all methods": {"on_each_member's_sign": {"agree": 3, "disagree": 0}, "on_each_pair's_order": {"agree": 0, "disagree": 3}}, "HSE06-D3(BJ) against r²SCAN+rVV10": {"on_each_member's_sign": {"agree": 3, "disagree": 0}, "on_each_pair's_order": {"agree": 1, "disagree": 1, "too_close_to_tell": 1}, "mean_difference": -0.44, "mean_absolute_difference_as_percent_of_the_mean_size": 7.8, "mean_absolute_difference_in_changes_between_members_as_percent_of_their_mean_size": 102.4}, "rev-vdW-DF2 against r²SCAN+rVV10": {"on_each_member's_sign": {"agree": 3, "disagree": 0}, "on_each_pair's_order": {"agree": 2, "disagree": 1}, "mean_difference": -0.903, "mean_absolute_difference_as_percent_of_the_mean_size": 16.0, "mean_absolute_difference_in_changes_between_members_as_percent_of_their_mean_size": 95.1}, "ωB97M-V against r²SCAN+rVV10": {"on_each_member's_sign": {"agree": 3, "disagree": 0}, "on_each_pair's_order": {"agree": 2, "disagree": 1}, "mean_difference": 0.133, "mean_absolute_difference_as_percent_of_the_mean_size": 2.4, "mean_absolute_difference_in_changes_between_members_as_percent_of_their_mean_size": 56.1}, "RPBE against r²SCAN+rVV10": {"on_each_member's_sign": {"agree": 3, "disagree": 0}, "on_each_pair's_order": {"agree": 1, "disagree": 2}, "mean_difference": -3.94, "mean_absolute_difference_as_percent_of_the_mean_size": 69.7, "mean_absolute_difference_in_changes_between_members_as_percent_of_their_mean_size": 246.3}}}, {"quantity": "the energy of the whole removal from this site, in eV", "methods_and_checks": ["A model of a step in thermal atomic layer etching. Materials and reagents are varied systematically, so this pair needn't be a known or workable etch. Each value is the energy of its equation's right side less the left, so a large positive one is a very unfavourable step. What isn't in square brackets is a gas. Each gas is the one written molecule, though some would condense or form dimers, as those of Al and Ga do strongly. Plane-wave PAW DFT, with no zero-point terms. Learned potentials proposed the structures, r²SCAN+rVV10 converged them, and any other method is a single point on those. RPBE has no dispersion term, so can put a state that dispersion binds, as it does a large adsorbed molecule, far too high. This sort missed our check against the temperatures at which chlorosilanes and TiCl₄ begin to etch fluoride powders, which tests only an order. Over 17 cases, the energy of an atom's whole removal from one flat face in r²SCAN+rVV10 put 28 of 38 like pairs (74%) in the measured order, where the mark was 75% and chance gives 50%. Those cases rest on seven slabs, and no other ligand or sort of surface was tested. With two or more ligands on the atom, one search alone can miss a far lower form. "], "members": [{"member": "1", "note": "[surface] + H(Me₂amd) → [vacancy] + GaF₂(Me₂amd) + HF. In r²SCAN+rVV10 the vacancy can heal by 1.2 eV. The whole face can rebuild to a lower form.", "r²SCAN+rVV10": 4.23, "HSE06-D3(BJ)": 3.58, "rev-vdW-DF2": 3.31, "RPBE": 1.7, "ωB97M-V": 4.18}, {"member": "2", "note": "[surface] + 2 H(Me₂amd) → [vacancy] + GaF(Me₂amd)₂ + 2 HF. In r²SCAN+rVV10 the vacancy can heal by 1.2 eV. The whole face can rebuild to a lower form.", "r²SCAN+rVV10": 4.49, "HSE06-D3(BJ)": 3.81, "rev-vdW-DF2": 3.58, "RPBE": 2.18, "ωB97M-V": 4.46}, {"member": "3", "note": "[surface] + 3 H(Me₂amd) → [vacancy] + Ga(Me₂amd)₃ + 3 HF. In r²SCAN+rVV10 the vacancy can heal by 1.2 eV. The whole face can rebuild to a lower form. Its own record lists a doubt.", "r²SCAN+rVV10": 5.04, "HSE06-D3(BJ)": 4.31, "rev-vdW-DF2": 4.09, "RPBE": 3.03, "ωB97M-V": 5.01}], "agreement": {"margin": 0.03, "all methods but RPBE": {"on_each_member's_sign": {"agree": 3, "disagree": 0}, "on_each_pair's_order": {"agree": 3, "disagree": 0}}, "all methods": {"on_each_member's_sign": {"agree": 3, "disagree": 0}, "on_each_pair's_order": {"agree": 3, "disagree": 0}}, "HSE06-D3(BJ) against r²SCAN+rVV10": {"on_each_member's_sign": {"agree": 3, "disagree": 0}, "on_each_pair's_order": {"agree": 3, "disagree": 0}, "mean_difference": -0.687, "mean_absolute_difference_as_percent_of_the_mean_size": 15.0, "mean_absolute_difference_in_changes_between_members_as_percent_of_their_mean_size": 9.9}, "rev-vdW-DF2 against r²SCAN+rVV10": {"on_each_member's_sign": {"agree": 3, "disagree": 0}, "on_each_pair's_order": {"agree": 3, "disagree": 0}, "mean_difference": -0.927, "mean_absolute_difference_as_percent_of_the_mean_size": 20.2, "mean_absolute_difference_in_changes_between_members_as_percent_of_their_mean_size": 4.9}, "ωB97M-V against r²SCAN+rVV10": {"on_each_member's_sign": {"agree": 3, "disagree": 0}, "on_each_pair's_order": {"agree": 3, "disagree": 0}, "mean_difference": -0.0367, "mean_absolute_difference_as_percent_of_the_mean_size": 0.8, "mean_absolute_difference_in_changes_between_members_as_percent_of_their_mean_size": 2.5}, "RPBE against r²SCAN+rVV10": {"on_each_member's_sign": {"agree": 3, "disagree": 0}, "on_each_pair's_order": {"agree": 3, "disagree": 0}, "mean_difference": -2.28, "mean_absolute_difference_as_percent_of_the_mean_size": 49.8, "mean_absolute_difference_in_changes_between_members_as_percent_of_their_mean_size": 64.2}}}]}